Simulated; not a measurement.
{"fragment": "BOC(CH3)(CHC(CH3)(O))", "formula": "BC5H7O2", "face": "Cu(111)", "about": "Part of a network of reactions for the thermal atomic layer deposition of Cu on itself. The slab was cut from the crystal at rev-vdW-DF2's lattice (a = 3.608 Å), and is 6.2 Å thick, with its lowest 50% of atoms held. In rev-vdW-DF2's tests of this slab with Cl, CO and an adatom, a finer k-mesh than the energies' moved an energy of adsorption by up to 0.02 eV (1.4%), a wider cell (where the site was the same) by 0.03 eV (2.2%), and more held layers by 0.04 eV (3.0%), where the percentages are of those energies' mean size.", "method": "Plane-wave PAW DFT. rev-vdW-DF2 made the structures and vibrations, from starts that learned potentials proposed, and r²SCAN+rVV10, optB88-vdW and RPBE are single points on those structures. optB88-vdW is close kin to rev-vdW-DF2, so their agreement shows little, and RPBE has no dispersion, so it binds large fragments too weakly. A star marks what is adsorbed. Each fragment is alone in its cell on a clean face, where a film that grows is crowded and rough. Energies are electronic, with no zero-point energy unless they say so. The slab is Cu64, with its lowest 32 atoms held, in a cell of 0.90 nm² by 25 Å, with a dipole correction. Its k-mesh is 2×2 shifted for structures and 4×4 shifted for energies, which are extrapolated from a Gaussian smearing of 0.2 eV. Each energy had a search for lower electronic states. rev-vdW-DF2's also tested for a magnet, and the other methods have spin only where it found one. Free molecules and solids were relaxed in rev-vdW-DF2 too, in cells and meshes of their own, and each method has one cutoff for them and the slab. Atoms count as bonded within 1.22 times the sum of their covalent radii plus 0.1 Å, and hollows of different stacking aren't told apart. Wavenumbers are with the slab held still, so by the reduced mass the stretch of a bond to one of its atoms is too low, by up to about half where that atom is much the lighter.", "search": "The learned potential PET-MAD relaxed 112 starts, which were made by docking it at random sites. It then tried 96 changes to the lowest. Another learned potential relaxed 144 more starts. DFT relaxed 5 of the proposed structures.", "known_errors": ["Against 9 binding energies of H, O and small molecules on Ru, Rh and Ir, derived from measurements, the mean absolute error was 0.33 eV (29% of the mean size) in rev-vdW-DF2, 0.49 (43%) in r²SCAN+rVV10, 0.33 (29%) in optB88-vdW and 0.29 (25%) in RPBE. In rev-vdW-DF2, all of them were too strong. RPBE's error is mostly that of NH₃ and two alkanes, which it binds too weakly or not at all. In rev-vdW-DF2, 7 differences between them of over 0.2 eV (0.61 on average) were 25% off, and 100% had the right sign. So rev-vdW-DF2 missed our pass mark (0.2 eV and 25%, with differences under 50% off and 85% right in sign). Trends between faces are barely tested. No measured case had a halogen, a precursor or a large ligand, or was on Mo or a compound.", "A random 75 early fragments were searched again, about three times as hard and from another seed. In rev-vdW-DF2 that found a state over 0.1 eV lower (3% of a mean formation energy) in 6 of them, by at most 0.8 eV. The larger ones among them had had about 50 to 65 starts on PET-MAD, where later ones have 112."], "first_starts_that_became_something_else_on_PET-MAD": {"cyclo[BC(CH3)(CHC(CH3)(O))O]*": 31, "cyclo[BOC(CH3)CHC(CH3)O]*": 4}, "formation_energy_eV": {"reaction": "BH3(g) + 2 H2O(g) + 5 CH4(g) → BOC(CH3)(CHC(CH3)(O))* + 10 H2(g)", "rev-vdW-DF2": 4.13, "r²SCAN+rVV10": 4.59, "optB88-vdW": 3.99, "RPBE": 6.14, "range": "2.15 eV, 46% of their mean size (0.60 eV without RPBE)", "signs": "agree"}, "in_rev-vdW-DF2": {"bonded": "B to 3 Cu; O to 1 Cu", "bonds_to_the_slab_Å": {"B1–Cu(s)": [2.03, 2.05, 2.05], "O15–Cu(s)": [2.17]}, "own_bonds_Å": {"B1–O2": 1.35, "O2–C3": 1.37, "C3–C4": 1.49, "C3–C8": 1.36, "C8–C10": 1.46, "C10–C11": 1.5, "C10–O15": 1.25}, "bader_charge_e": -0.07, "bader_charges_e": {"B1": 0.79, "O2": -1.36, "C3": 0.52, "C4": 0.04, "C8": -0.02, "C10": 0.9, "C11": -0.02, "O15": -1.13}, "work_function_eV": {"clean": 5.02, "with_it": 3.67}, "d_band_centre_of_the_bonded_atoms_when_clean_eV": -2.44, "largest_move_of_a_slab_atom_Å": 0.14, "wavenumbers_cm-1": "17 38 57 74 91 96 127 153 191 204 260 278 334 352 381 470 500 598 625 812 845 907 952 987 1010 1016 1141 1191 1253 1322 1337 1358 1394 1411 1416 1425 1524 1623 2899 2922 2982 2985 3043 3052 3092", "poses_and_their_eV_above_it_on_the_structures_mesh": [["B to 3 Cu; O to 1 Cu", 0.0], ["B to 3 Cu", 0.03], ["B to 3 Cu; O to 1 Cu", 0.04]], "structure_Å": "B1 0.00 0.00 1.42; O2 -0.08 -0.02 2.77; C3 -1.15 0.31 3.57; C4 -1.74 -0.88 4.23; H5 -2.55 -0.60 4.91; H6 -2.13 -1.56 3.45; H7 -0.96 -1.44 4.77; C8 -1.58 1.59 3.72; H9 -2.43 1.72 4.40; C10 -1.05 2.79 3.10; C11 -1.75 4.09 3.41; H12 -2.69 4.13 2.83; H13 -2.02 4.16 4.48; H14 -1.13 4.94 3.11; O15 -0.09 2.77 2.30; Cu(s) 0.00 -1.52 0.04; Cu(s) -1.31 0.69 0.00; Cu(s) 1.30 0.68 0.03; Cu(s) -0.01 2.92 0.14"}, "run_times": ["a search for a fragment's poses with the learned potential PET-MAD (79 atoms): 748 s on 16 vCPUs (Intel Xeon).", "relaxations with a learned potential, and not DFT (79 atoms): 30 s on one shared H100.", "rev-vdW-DF2 relaxation of a slab, 6 runs (64 to 79 atoms): 33 to 1,052 s each on 16 vCPUs (AMD EPYC, Intel Xeon).", "rev-vdW-DF2 single point on a slab, with a search for lower electronic states, 3 runs (64 to 79 atoms): 22 to 1,541 s each on 16 vCPUs (AMD EPYC, Intel Xeon).", "r²SCAN+rVV10 single point on a slab, with a search for lower electronic states, 2 runs (64 to 79 atoms): 210 to 326 s each on 16 vCPUs (AMD EPYC, Intel Xeon).", "optB88-vdW single point on a slab, with a search for lower electronic states, 2 runs (64 to 79 atoms): 73 to 246 s each on 16 vCPUs (Intel Xeon).", "RPBE single point on a slab, with a search for lower electronic states, 2 runs (64 to 79 atoms): 50 to 58 s each on 16 vCPUs (AMD EPYC).", "rev-vdW-DF2 force constants of an adsorbate by finite differences in the DFT code, 3 runs (79 atoms): 601 to 1,103 s each on 16 vCPUs (Intel Xeon)."]}